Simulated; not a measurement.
{"formula": "Y6Ir2AuTe3", "space_group": "C2/m", "property": "relaxed structure and formation energy", "method": {"name": "r²SCAN+rVV10", "program": "dft"}, "notes": ["A learned potential took the relaxation's first steps, and DFT finished it. No distortion of lower symmetry was looked for, except any that an order of spins or orbitals brings, so the crystal may be unstable against one.", "The values with spin–orbit coupling rest on a further run, with no atom moved. All the others leave it out.", "The hull is built from a list of measured and predicted phases of these elements, in the same method. Most of those were relaxed by a learned potential and then loosely by DFT, which in a few left the potential's cell as it was.", "In our tests the cohesive energies of 22 transition metals missed by 0.4 eV per atom on average, and a compound carries its elements' errors in proportion.", "The states at the Fermi level are averaged over about 0.1 eV.", "A label such as Y1 counts that element's sites, in the structure's order.", "Our list of phases has no other structure of this formula, so none was compared."], "structure": {"cell": {"a": 7.186, "b": 12.437, "c": 7.597, "beta": 108.3}, "sites": [["Y", "4i", 0.2847, 0, 0.7919], ["Y", "8j", 0.2486, 0.1772, 0.2131], ["Ir", "4g", 0, 0.3322, 0], ["Au", "2a", 0, 0, 0], ["Te", "2d", 0, 0.5, 0.5], ["Te", "4h", 0, 0.16, 0.5]], "relaxed_in": "r²SCAN+rVV10", "before_relaxation": {"source": "a calculated one from the Alexandria database", "space_group": "C2/m", "cell": {"a": 7.255, "b": 12.539, "c": 7.663, "beta": 108.27}, "sites": [["Y", "4i", 0.2863, 0, 0.7919], ["Y", "8j", 0.2495, 0.1779, 0.2138], ["Ir", "4g", 0, 0.332, 0], ["Au", "2a", 0, 0, 0], ["Te", "2d", 0, 0.5, 0.5], ["Te", "4h", 0, 0.1595, 0.5]]}}, "values": {"formation_energy_eV_per_atom": -1.2, "energy_above_hull_meV_per_atom": 72, "cohesive_energy_eV_per_atom": 5.58, "band_gap_eV": 0.0, "states_at_fermi_level_per_eV_per_atom": 0.45, "unenhanced_sommerfeld_coefficient_mJ_per_K2_per_mol_of_atoms": 1.06, "density_g_per_cm3": 7.72, "volume_Å3_per_atom": 26.86, "magnetic_order": "none", "formation_energy_with_spin_orbit_eV_per_atom": -1.19, "band_gap_with_spin_orbit_eV": 0.0, "states_at_fermi_level_with_spin_orbit_per_eV_per_atom": 0.43, "dimensions_of_bonding": 3, "is_polar": false, "nearest_neighbours_Å": {"Y–Ir": 2.78, "Y–Au": 2.95, "Y–Te": 3.08}, "neighbours": {"Y1": "2 Ir at 2.78 Å, 1 Au at 2.95 Å, 3 Te (1 at 3.08 and 2 at 3.20 Å) and 1 Y at 3.66 Å", "Y2": "2 Ir at 2.78 Å, 1 Au at 2.98 Å and 3 Te (1 at 3.11, 1 at 3.22 and 1 at 3.23 Å)", "Ir": "6 Y at 2.78 Å [octahedron, angles 83 to 93°]", "Au": "6 Y (2 at 2.95 and 4 at 2.98 Å) [octahedron, angles 84 to 96°]", "Te1": "6 Y (2 at 3.08 and 4 at 3.22 Å) [TeY₆ octahedron, angles 79 to 101°]", "Te2": "6 Y (2 at 3.11, 2 at 3.20 and 2 at 3.23 Å) [TeY₆ octahedron, angles 79 to 103°]"}, "lowest_mixture_of_other_formulas": [{"formula": "Y6IrTe5", "space_group": "C2/m", "share_of_atoms": 0.6, "formation_energy_eV_per_atom": -1.528, "structure_is_by_analogy": true}, {"formula": "Y4Ir3Au", "space_group": "P4/mmm", "share_of_atoms": 0.311, "formation_energy_eV_per_atom": -0.871, "structure_is_by_analogy": true}, {"formula": "YAu", "space_group": "Cmcm", "share_of_atoms": 0.089, "formation_energy_eV_per_atom": -0.939, "structure_is_from": "the Materials Project"}], "energy_above_that_mixture_meV_per_atom": 72}, "notes_on_the_results": {"notes": ["Through its 3 Te, each Y shares edges with 3 Y, and corners with 9 Y (Y–Te–Y 79 to 180°). That count leaves out Ir and Au.", "The formation energy is relative to hcp Y (ferromagnetic in r²SCAN+rVV10, unlike the real metal; the moments lower that metal by about 40 meV per Y atom), fcc Ir, fcc Au and trigonal Te.", "No lower state came from starting with parallel or opposed spins. The first, coarse run had moments, which died in the relaxation."], "on_the_method": {"known_error": "On compounds with a large volume per atom in our tests, it missed measured formation enthalpies by 0.06 eV per atom and volumes by 1.7% on average. Its competing phases and elements may have used any of our builds. Put on one zero, their energies agreed within 0.13 meV per atom in nine of ten, but about one magnetic run in fifty ended in another state."}}, "run_times": {"relaxation_and_ground_state": ["The learned potential PET-MAD, first guess at the structure, which DFT may not use (12 atoms): 12 s on 4 vCPUs (Intel Xeon).", "r²SCAN+rVV10 single point, 2 runs (12 atoms): 15 s (96 k-points, light settings) and 24 s (30 k-points, spin-polarised) on 4 vCPUs (AMD EPYC).", "r²SCAN+rVV10 single point, 9 runs: from 9 s (12 atoms, 96 k-points, spin-polarised, light settings) to 27 s (24 atoms, 48 k-points, spin-polarised, light settings) on 16 vCPUs (AMD EPYC), summing to 2.4 min.", "r²SCAN+rVV10 relaxation (12 atoms, 5×5×5 k-mesh, spin-polarised, 5 steps): 37 s on 16 vCPUs (AMD EPYC).", "r²SCAN+rVV10 single point with band energies (12 atoms, 160 k-points, bands at 241 k-points): 21 s on 16 vCPUs (AMD EPYC).", "r²SCAN+rVV10 single point with density of states (12 atoms, 63 k-points, 504-point k-mesh for the density of states): 15 s on 16 vCPUs (AMD EPYC).", "r²SCAN+rVV10+SOC single point with density of states (12 atoms, 63 k-points, 504-point k-mesh for the density of states): 44 s on 16 vCPUs (AMD EPYC).", "Together these used 73 vCPU-minutes."]}}